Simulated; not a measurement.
{"formula": "TiGe2O6", "space_group": "C2/c", "property": "point defect", "of": {"defect": "Al on Ti's site"}, "method": {"name": "DD-RSH-CAM supercell at one k-point, with the atoms held where r²SCAN left them after a search in PBEsol, and corrected for its size", "program": "VASP 6.6.1, with our DFT code for the band gap and the permittivities, and pydefect 0.10.1 for the correction", "known_error": "Four deep acceptors' levels were 0.4 to 1.2 eV deeper than measured."}, "notes": ["Charges from +1 to −1 were calculated, in a supercell of 72 atoms whose images lie 10.0 Å apart. There, at one mean-value k-point, away from Γ, VASP relaxed ten defect structures with PBEsol, and then, with r²SCAN, the best at each charge that the defect held. A relaxation stops, often at its first step in the second functional, once it is predicted to gain under 4 meV more in the first or 8 meV in the second, and that gain is counted. One that runs out of steps may have up to 50 meV left. The size correction (after Kumagai and Oba) uses a static permittivity of 9.3 to 13.0 by axis.", "VASP then ran DD-RSH-CAM on four of the defect's structures and on the perfect cell, with the atoms held. Those are the states that were stable in r²SCAN or might become so, and the hybrid hasn't tested any other charge. The valence-band top is the perfect cell's highest level, moved by r²SCAN's step from its k-point to the true top, and the gap of 7.1 eV is DD-RSH-CAM's by our DFT code. DD-RSH-CAM's share of exact exchange falls from 100% at short range to 27% at long range, which is the inverse of the crystal's electronic permittivity, and is half way between at 0.4 Å. Where a band edge is made of d levels whose shell isn't full, DD-RSH-CAM's gap can be far too wide: by 1 to 3 eV in the monoxides from MnO to NiO (Liu et al., 2020, J. Phys.: Condens. Matter 32, 015502). In our tests it is 0.7 eV too wide in TiO₂, whose shell is empty, and in LiCoO₂, whose cobalt has no moment, it is 6.5 eV where HSE06 gives 4.2.", "This Al has no valence electron left to give once the defect's charge is −1, so at +1 the further holes are on the host's atoms. Only the nearest neighbours are listed, so longer bonds may be left out.", "The remaining notes are on the crystal's structure and ground state.", "In a wide-gap oxide of Ti, V, Nb, Ta, Mo or W, the gap in r²SCAN is typically 0 to 15% below the measured edge of absorption, by our tests."], "caution": "Some of these results are doubtful; see the notes after them.", "values": {"host_band_gap_eV": 7.14, "stable_charges": [1, 0, -1], "transition_levels": [{"charges": "+1/0", "above_valence_band_eV": 2.24, "below_conduction_band_eV": 4.9}, {"charges": "0/-1", "above_valence_band_eV": 2.69, "below_conduction_band_eV": 4.45}]}, "structure": {"cell": {"a": 9.969, "b": 8.89, "c": 5.554, "beta": 109.84}, "sites": [["Ti", "4e", 0, 0.1019, 0.25], ["Ge", "8f", 0.2049, 0.4139, 0.2572], ["O", "8f", 0.1075, 0.0681, 0.6251], ["O", "8f", 0.1346, 0.5232, 0.4444], ["O", "8f", 0.1418, 0.23, 0.2448]], "relaxed_in": "r²SCAN", "starting_structure": "a calculated one from the Materials Project"}, "ground_state": {"method": "r²SCAN", "program": "our DFT code", "energy_above_hull_meV_per_atom": 51, "magnetic_order": "none"}, "notes_on_the_results": {"notes": ["As the Fermi level rises through the gap, the defect's charge goes from +1 to 0, then −1. (+1/0) lies 2.24 eV above the valence-band top and 4.90 eV below the conduction-band bottom. (0/−1) lies 2.69 eV above the valence-band top and 4.45 eV below the conduction-band bottom.", "Counting from the valence-band top, the study from r²SCAN's energies, in HSE06's gap of 5.1 eV, has (+1/0) unsettled at 0.69 eV; (0/−1) at 1.70 eV. That puts (0/−1) 3.43 eV below HSE06's conduction-band bottom. That study's energy at a charge of 0 isn't plain r²SCAN's, whose self-interaction tends to spread a carrier. The trapped hole's energy is taken from its orbital, as calculated in the same structure without that carrier.", "At a charge of −1, it has 6 O at 1.85 to 1.98 Å, where Ti had 6 O at 1.82 to 2.10 Å. At a charge of 0, with one unpaired electron and 87% of the atoms' spin on one O, it has 6 O at 1.82 to 2.02 Å, where Ti had 6 O at 1.82 to 2.10 Å. At a charge of +1, it has 6 O at 1.81 to 1.96 Å, where Ti had 6 O at 1.82 to 2.10 Å, and lies 0.3 Å off the site, and 2 O atoms have moved 0.9 Å off their sites, and two O have formed a bond of 1.52 Å.", "At a charge of 0, DD-RSH-CAM leaves a force of 1.4 eV/Å, net of any in the perfect cell, on an atom, so that state might gain up to some tenths of an eV by relaxing. With self-interaction taken out, the study in r²SCAN traps a hole 1.70 eV from the valence-band top, at a charge of 0. Methods can differ by half an eV or more on such a carrier, even on one structure.", "In the study in r²SCAN, the last hole at a charge of +1 is bound hardly more deeply, if at all, than one that traps itself in the perfect crystal, which gains 0.80 eV with its self-interaction avoided. So it may belong or pass to the host, and that charge may not be stable.", "The remaining notes are on the crystal's structure and ground state.", "The crystal's relaxation moved far from the starting structure."]}, "run_times": {"this_property": ["Our DFT code, r²SCAN DFPT permittivity and Born charges with their ground state (18 atoms, 36 k-points, further k-points of its own for the field's response): 47 s on 4 vCPUs (Intel Xeon 6975P-C).", "Our DFT code, RPA@r²SCAN dielectric matrix at one q-point with its ground state (18 atoms, 2 k-points, 966 empty bands, 150 eV screening cutoff): 23 s on 16 vCPUs (AMD EPYC).", "Our DFT code, DD-RSH-CAM single point (18 atoms, 30 k-points): 42 s on 16 vCPUs (Intel Xeon).", "Our DFT code, DD-RSH-CAM's screened stand-in single point with band energies (18 atoms, 30 k-points, bands at 3 k-points): 47 s on 16 vCPUs (AMD EPYC).", "Our DFT code, r²SCAN single point (18 atoms, 36 k-points): 6 s on 4 vCPUs (AMD EPYC).", "Our DFT code, HSE06 single point with band energies (18 atoms, 30 k-points, bands at 3 k-points): 42 s on 16 vCPUs (AMD EPYC).", "Our DFT code, r²SCAN single point with band energies (18 atoms, 90 k-points, bands at 4 k-points): 39 s on 4 vCPUs (AMD EPYC 7R43).", "Our DFT code, r²SCAN DFPT Γ-point phonons, permittivity and Born charges with their ground state (18 atoms, 36 k-points, further k-points of its own for the field's response): 60 s on 16 vCPUs (Intel Xeon).", "pydefect, finite-size charge corrections, 20 runs: 2 to 4 s each on 4 vCPUs, summing to 48 s.", "Its runs, timed or not, include those on the perfect crystal, and the semilocal search for the defect's structures."]}}